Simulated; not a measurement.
{"formula": "La3Y2Ga3O12", "space_group": "Ia-3d", "property": "refractive index and optical absorption", "method": {"name": "r²SCAN by independent particles, moved to HSE06's gap, without excitons, local fields, phonons or spin–orbit coupling", "program": "dft", "known_error": "In our tests on 54 crystals with direct gaps over 1.2 eV, it missed the refractive index measured below the gap by 3% on average, while Abbe numbers were about a quarter too high, and absorption near the edge was often only half the measured."}, "notes": ["r²SCAN misplaces the f levels of La, so the transitions from or to them are unreliable.", "The remaining notes are on the crystal's structure and ground state.", "The gap in r²SCAN is typically 20 to 30% too narrow, by our tests."], "values": {"refractive_index_at_long_wavelengths": 1.91, "electronic_permittivity": 3.64, "refractive_index_at_589_nm": 1.94, "abbe_number": 44, "onset_of_direct_absorption_at_1_per_μm_eV": 4.85, "onset_above_band_gap_eV": 0.05, "onset_of_direct_absorption_at_10_per_μm_eV": 6.69, "direct_absorption_at_589_nm_per_μm": 0, "efficiency_of_an_ideal_solar_cell_0.5_μm_thick_by_direct_absorption_percent": 0.0}, "structure": {"cell": {"a": 13.125}, "sites": [["La", "24c", 0.125, 0, 0.25], ["Y", "16a", 0, 0, 0], ["Ga", "24d", 0.375, 0, 0.25], ["O", "96h", 0.0322, 0.057, 0.6583]], "relaxed_in": "r²SCAN", "starting_structure": "a guess, made by putting other elements into another crystal's structure, and relaxing or resizing it with learned potentials"}, "ground_state": {"method": "r²SCAN", "program": "dft", "energy_above_hull_meV_per_atom": 0, "magnetic_order": "none"}, "notes_on_the_results": {"notes": ["Every transition is moved up by 1.05 eV, which makes the least direct gap 4.79 eV, as in HSE06. That is also its band gap.", "The transition across r²SCAN's least direct gap, at Γ, is allowed: its Kane energy 2|p|²/m is 2.59 eV, as a mean over polarisations. That is summed over the 6 transitions within about 0.03 eV of the lowest.", "Up to 12 eV, the mean ε₂, smoothed by 0.1 eV, has peaks of 4.7 at 9.2 eV and 5.2 at 11.0 eV.", "The onsets share the error of HSE06's gap. In our tests on crystals other than halides to which it gave 4 to 6 eV, HSE06 missed 14 measured band gaps by 0.4 eV on average, nearly always too narrow, and 28 edges of absorption by as much, either way."]}, "run_times": {"this_property": ["HSE06 single point (80 atoms, 2×2×2 k-mesh): 65 s on 32 vCPUs (AMD EPYC).", "r²SCAN single point with independent-particle optics (80 atoms, 3×3×3 k-mesh, 755 bands, k·p interpolation between the k-points): 2.0 min on 16 vCPUs (AMD EPYC).", "r²SCAN single point with independent-particle optics (80 atoms, 3×3×3 k-mesh, 1 k-point for the optics, 321 empty bands): 52 s on 16 vCPUs (AMD EPYC).", "Together these used 80 vCPU-minutes."]}}